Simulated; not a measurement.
{"formula": "Hf4NbPd3", "space_group": "P4/mmm", "property": "Bader charges", "method": {"name": "r²SCAN, with Bader's analysis of the density", "program": "our DFT code", "known_error": "In our tests on over 100 crystals, our DFT code's and VASP's mean charges of an element differed by 0.01 e in the median, and by about 0.3 e at most, in perchlorates, where our DFT code's match a calculation with all the electrons."}, "notes": ["Sites are numbered by element in the order of the structure's list, and are given only where an element's atoms differ by 0.05 e or more.", "A Bader charge is not an oxidation state: in a salt it's usually smaller, and in an alloy it also counts how the atoms share the space.", "Our own script averages the atoms' charges, and gives any maximum of the density on a bond between two like atoms of a non-metal or metalloid to those atoms.", "Electrons between the atoms, as in an electride, count as an atom's unless the density has a maximum there.", "The values leave out spin–orbit coupling."], "values": {"mean_charges_e": {"Hf": 1.3, "Nb": -0.56, "Pd": -1.54}, "charges_of_unlike_sites_e": {"Hf1": 1.0, "Hf2": 1.6}, "mean_basin_volumes_Å3": {"Hf": 15.2, "Nb": 21.0, "Pd": 22.1}}, "structure": {"cell": {"a": 3.281, "c": 13.77}, "sites": [["Hf", "2g", 0, 0, 0.1296], ["Hf", "2g", 0, 0, 0.3775], ["Nb", "1c", 0.5, 0.5, 0], ["Pd", "1d", 0.5, 0.5, 0.5], ["Pd", "2h", 0.5, 0.5, 0.2547]], "relaxed_in": "r²SCAN", "starting_structure": "a calculated one from the Alexandria database"}, "ground_state": {"method": "r²SCAN", "program": "our DFT code", "energy_above_hull_meV_per_atom": 82, "magnetic_order": "none"}, "run_times": {"this_property": ["Our DFT code, r²SCAN single point with Bader charges (8 atoms, 576 k-points): 45 s on 4 vCPUs (Intel Xeon)."]}}